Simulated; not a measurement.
{"formula": "Na2CaP2S6·8H2O", "space_group": "C2/c", "property": "effective masses", "method": {"name": "r²SCAN+rVV10 without spin–orbit coupling or phonons, as the bare bands' conductivity masses, averaged over each edge's carriers at 300 K", "program": "The DFT code and BoltzTraP2 26.3.1", "known_error": "We have no test on bands as narrow as its holes', whose masses depend strongly on the functional, and whose real carriers often hop as small polarons, while in our tests the electrons' masses of 12 semiconductors were 8% off HSE06's."}, "notes": ["A carrier's mass is the harmonic mean over directions.", "The distance to the next band is the least at one k-point, among the states within 0.1 eV of the edge.", "Coordinates of k are in the reciprocal axes of the conventional cell.", "The remaining notes are on the crystal's structure and ground state.", "The gap in r²SCAN+rVV10 is typically 20 to 30% too narrow, by our tests."], "structure": {"cell": {"a": 14.459, "b": 9.22, "c": 14.057, "beta": 115.59}, "sites": [["Na", "4c", 0.25, 0.25, 0], ["Na", "4e", 0, 0.1712, 0.25], ["Ca", "4e", 0, 0.7468, 0.25], ["H", "8f", 0.0384, 0.3098, 0.9726], ["H", "8f", 0.0535, 0.0218, 0.9197], ["H", "8f", 0.065, 0.0359, 0.6279], ["H", "8f", 0.0838, 0.4404, 0.9403], ["H", "8f", 0.145, 0.5026, 0.7994], ["H", "8f", 0.1375, 0.4378, 0.6971], ["H", "8f", 0.199, 0.0685, 0.8273], ["H", "8f", 0.2173, 0.215, 0.7826], ["P", "8f", 0.1999, 0.2368, 0.5426], ["O", "8f", 0.0074, 0.0422, 0.6469], ["O", "8f", 0.0818, 0.3335, 0.937], ["O", "8f", 0.0952, 0.4597, 0.7338], ["O", "8f", 0.1831, 0.1727, 0.8232], ["S", "8f", 0.0642, 0.326, 0.4471], ["S", "8f", 0.1885, 0.0209, 0.5653], ["S", "8f", 0.2222, 0.1633, 0.316]], "relaxed_in": "r²SCAN+rVV10", "starting_structure": "a measured one from the Crystallography Open Database"}, "values": {"electron_mass_mₑ": 1.1, "electron_masses_by_direction_mₑ": {"along b": 0.95, "along c": 0.96, "normal to the bc plane": 1.8}, "electron_mass_within_layers_mₑ": 1.1, "electron_density_of_states_mass_mₑ": 1.1, "effective_density_of_conduction_states_at_300_K_per_cm3": 2.8e+19, "conduction_bottom_at": "zone-boundary point k = (1, 0, 0)", "distance_to_the_next_conduction_band_eV": 0.25, "hole_mass_mₑ": 7.3, "hole_masses_by_direction_mₑ": {"along [101]": 3.6, "at 2° from [10−1]": 12, "along b": 20}, "hole_mass_within_layers_mₑ": 6.1, "hole_density_of_states_mass_mₑ": 6.8, "effective_density_of_valence_states_at_300_K_per_cm3": 4.4e+20, "valence_top_at": "zone-boundary point k = (1, 0, 0)", "distance_to_the_next_valence_band_eV": 0.0}, "ground_state": {"method": "r²SCAN+rVV10", "program": "dft", "energy_above_hull_meV_per_atom": 12, "magnetic_order": "none"}, "run_times": {"this_property": ["r²SCAN+rVV10 single point with band energies, 6 runs (70 atoms, 15 k-points): from 20 s (bands at 24 k-points) to 2.0 min (bands at 320 k-points) on 16 vCPUs (AMD EPYC), summing to 7.4 min.", "BoltzTraP2, band interpolation and Boltzmann transport (70 atoms, 12 bands, 482 irreducible k-points): 16 s on 4 vCPUs (AMD EPYC).", "Together these used 2.0 vCPU-hours."]}}